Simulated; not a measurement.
{"formula": "CsPbI3", "space_group": "Pnma", "property": "an insulator's quasiparticle gap, as photoemission measures it", "method": {"name": "G₀W₀, starting from the crystal as relaxed in r²SCAN+rVV10", "program": "dft", "settings": {"start": "r²SCAN"}, "as_run": ["G₀W₀ from r²SCAN, by the DFT code, on the structure that r²SCAN+rVV10 relaxed in the DFT code, with the screening's full dependence on frequency and without spin–orbit coupling or phonons."], "by_quantity": ["band gap, least direct gap: G₀W₀ from r²SCAN"], "in_general": "One step of many-body perturbation theory corrects a starting functional's band edges for screened exchange and correlation. Excitons, phonons and spin–orbit coupling, which usually lower absorption edges, are left out. Started from r²SCAN it averaged 0.1 eV above 24 simple solids' measured gaps, and started from HSE06 0.3, scattering by 0.2. From r²SCAN, shallow filled d levels left gaps too narrow, by 1.4 eV in CuCl and 0.5 in ZnO, probably partly because our basis is incomplete. The DFT code calculates the quasiparticle levels. Our own scripts extrapolate them in plane waves and k-points, interpolate the corrections onto the crystal's denser bands, and for heavy atoms may estimate spin–orbit coupling from its effect in r²SCAN.", "caveats": ["Two forms have this group. This is the yellow one, and the black perovskite is calculated apart."]}, "notes": ["G₀W₀ from r²SCAN, by the DFT code, on the structure that r²SCAN+rVV10 relaxed in the DFT code, with the screening's full dependence on frequency and without spin–orbit coupling or phonons."], "values": {"band_gap_by_G₀W₀_from_r²SCAN_in_eV": 3.99, "least_direct_gap_by_G₀W₀_from_r²SCAN_in_eV": 4.04, "excess_of_the_least_direct_gap_over_the_band_gap_by_G₀W₀_from_r²SCAN_in_eV": 0.06}, "structure": {"cell": {"a": 10.448, "b": 4.789, "c": 17.746}, "sites": [["Cs", "4c", 0.0836, 0.25, 0.1715], ["Pb", "4c", 0.3396, 0.25, 0.9391], ["I", "4c", 0.1999, 0.25, 0.7862], ["I", "4c", 0.3385, 0.25, 0.5022], ["I", "4c", 0.4669, 0.25, 0.1142]], "relaxed_in": "r²SCAN+rVV10", "starting_structure": "a measured one from the Crystallography Open Database"}, "notes_on_the_results": {"notes": ["Band gap by G₀W₀: 3.99 eV, indirect, from a point near k = (0, 0.17, 0) to the zone-boundary point k = (0.5, 0, 0). The least direct gap is 4.04 eV, at a point near k = (0.39, 0, 0). Other k-points, in another valley or along a flat band, lie so near an edge in energy that whether the gap is direct is too close to tell. Taken at face value, the valence band is 0.04 eV lower at a point near k = (0.27, 0, 0) than at a point near k = (0, 0.17, 0). Here k is in the reciprocal axes of the conventional cell.", "In r²SCAN without rVV10, G₀W₀'s two edge states lie 2.86 eV apart. With bare exact exchange in place of r²SCAN's exchange and correlation they would lie 8.3 eV apart, so screening takes back 4.3 eV. The quasiparticles' weights Z are 0.79 at the top and 0.81 at the bottom.", "Convergence: 20 k-points, with the screening and the empty bands cut off at 100 eV, give an unconverged 3.85 eV. Extrapolating the mesh, from 8 and 20 points, changes that by 0.00 eV. Extrapolating the basis, by runs with harder PAW files and cutoffs of up to 260 eV on a coarser mesh, and by a remainder that is fitted to higher cutoffs in small cells, changes it by +0.14 eV. The numerical error is about ±0.06 eV, mostly from the basis.", "Spin–orbit coupling narrows r²SCAN's gap by 0.70 eV, and with its effect on each edge G₀W₀ would give about 3.29 eV."], "on_the_method": {"caveats": ["The numerical error is about ±0.06 eV, mostly from the basis."], "uncertainty_of_the_calculation": {"band gap": "0.06 eV"}}}, "run_times": {"this_calculation": ["G₀W₀@r²SCAN quasiparticle energies with their ground state, 3 runs (20 atoms): from 64 s (4 k-points, 2,164 bands, 100 eV screening cutoff) to 5.9 min (2 k-points, 2,333 bands, 105 eV screening cutoff) on 16 vCPUs (Intel Xeon), summing to 8.7 min.", "G₀W₀@r²SCAN quasiparticle energies with their ground state, 4 runs (20 atoms): from 61 s (8 k-points, 2,164 bands, 100 eV screening cutoff) to 8.8 min (2 k-points, 8,617 bands, 260 eV screening cutoff) on 60 vCPUs (AMD EPYC), summing to 17 min.", "r²SCAN+rVV10 single point with band energies, 2 runs (20 atoms, 12 k-points): 23 s (bands at 2 k-points) and 23 s (bands at 4 k-points) on 4 vCPUs (AMD EPYC).", "r²SCAN+rVV10 single point with band energies (20 atoms, 12 k-points, bands at 8 k-points): 17 s on 16 vCPUs (Intel Xeon).", "r²SCAN single point (20 atoms, 12 k-points): 16 s on 4 vCPUs (AMD EPYC).", "r²SCAN single point (20 atoms, 48 k-points): 11 s on 16 vCPUs (AMD EPYC).", "r²SCAN single point with band energies, 3 runs (20 atoms, 12 k-points): from 9 s (bands at 14 k-points) to 35 s (bands at 24 k-points) on 16 vCPUs, summing to 71 s.", "r²SCAN single point with band energies (20 atoms, 12 k-points, bands at 4 k-points): 20 s on 4 vCPUs (AMD EPYC).", "r²SCAN+SOC single point with band energies (20 atoms, 12 k-points, with a search for the band edges over many further k-points): 72 s on 16 vCPUs (Intel Xeon).", "Together these used 20 vCPU-hours."]}}